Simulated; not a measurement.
{"material": "ScSb on GaAs(001)", "family": "metallic compounds on III–V and II–VI semiconductors", "design": {"semiconductor": "GaAs", "face": "(001)", "contact": "ScSb"}, "name": "ScSb on GaAs(001)", "semiconductor": "GaAs", "semiconductor_face": "(001)", "contact": "ScSb", "contact_structure": "relaxed from COD 1527139", "contact_space_group": "Fm-3m", "spin": "none, so any magnetic order is left out", "terminating_element": null, "segregated_element": null, "method": "Periodic cells of alternating semiconductor and contact, each with two interfaces and its own orientation of the contact, which takes the strain. The learned potential PET-MAD chose each cell's endings and arrangement. Our DFT code then relaxed all but the semiconductor's middle in r²SCAN (PAW, 480 eV). A barrier joins r²SCAN's Fermi level to the bulk's HSE06 band edges through the electrostatic potential in that middle, with spin–orbit coupling in the valence edge. It and the interface energy are means of the cell's two interfaces. The interface energy is against the bulk semiconductor and the strained contact, whose strain energy is the learned potential's, at the chemical potentials given, which are in the middle of any range that is left free, and against the pure element for any added atoms. That with no reservoir has each cell at the potentials that favour it least, of those that the two crystals allow. A relaxation has settled once its forces are under 0.12 eV/Å and the next step promises under 0.03 eV, or once they are under 0.35 eV/Å and two steps have gained under 0.03 eV.", "check_against_measurements": {"summary": "This method failed its comparison with measurements on such contacts. Against 47 published barriers of cleanly laid contacts on III–V crystals, nearly all pure metals and two on an antimony-covered face, it was 0.30 eV off (root mean square), and 0.19 eV too low on average. The difference between two contacts on one crystal was 0.22 eV off, which is worse than the 0.17 eV of predicting none, though the difference between two semiconductors under one metal did beat that. These compounds, the ordered alloys and interface energies are unchecked. So these values are this method's, and aren't known to be a real contact's.", "properties": {}}, "notes": ["arsenic's chemical potential is against its layers as r²SCAN relaxed them, which lie much further apart than in grey arsenic", "every interface is clean and at 0 K; the search lets the outer 3 to 4 Å of each crystal mix, which for a reactive metal can take up most or all of the contact, as that may be only 11 Å thick", "the search is short and can miss the lowest arrangement, and the barriers have no image lowering or band bending", "the k-mesh is shifted to leave out the zone's centre, so states at a band's very edge aren't sampled; a negative barrier means that the Fermi level lies in the band, and its size is rough", "VASP supplied the band edges' small steps from the k-mesh to the true extrema, and the spin–orbit shift"], "caution": "Some of these results are doubtful; see the notes after them.", "electron_barrier_eV": 0.58, "hole_barrier_eV": 0.64, "hse06_band_gap_eV": 1.23, "interface_energy_J_per_m2": 0.23, "interface_energy_with_no_reservoir_J_per_m2": 1.25, "values_are": "means over the cells", "cells_without_a_result": 0, "barrier_standard_error_eV": 0.24, "barrier_standard_error_is": "from the difference between a cell's two interfaces", "chemical_potentials_against_the_elements_eV": {"Ga": -0.45, "As": -0.45, "Sc": -1.14, "Sb": -1.14}, "cells": [{"contact_face": "(100)", "contact_strains_percent": [-3.6, -3.6], "area_angstrom2": 64.3, "formula": "As36Ga32Sb13Sc20", "electron_barrier_eV": 0.17, "hole_barrier_eV": 1.06, "interface_energy_J_per_m2": 0.03, "rough_electron_barriers_at_the_semiconductors_upper_and_lower_faces_from_the_field_in_its_middle_eV": [-0.26, 0.6], "k_mesh": [4, 4, 1], "largest_force_eV_per_angstrom": 0.085, "relaxation_settled": true, "thickest_mixed_layer_angstrom": 2.6, "contact_atoms": 33, "contact_atoms_over_3.6_angstrom_from_the_semiconductors": 17, "structure_from_the_learned_potential": {"lattice_angstrom": [[8.019, 0.0, 0.0], [0.0, 8.019, 0.0], [4.004, -2.105, 36.299]], "species": ["Sb", "Sb", "Sb", "Sb", "Sc", "Sc", "Sc", "Sc", "As", "Sc", "Sc", "As", "Sc", "Sc", "As", "Sb", "As", "Sc", "Ga", "Ga", "Ga", "Ga", "As", "As", "As", "As", "Ga", "Ga", "Ga", "Ga", "As", "As", "As", "As", "Ga", "Ga", "Ga", "Ga", "As", "As", "As", "As", "Ga", "Ga", "Ga", "Ga", "As", "As", "As", "As", "Ga", "Ga", "Ga", "Ga", "As", "As", "As", "As", "Ga", "Ga", "Ga", "Ga", "As", "As", "As", "As", "Ga", "Ga", "Ga", "Ga", "As", "As", "As", "As", "Ga", "Ga", "Ga", "Ga", "As", "As", "As", "As", "Sc", "Sc", "Sc", "Sb", "Sc", "Sc", "Sc", "Sc", "Sb", "Sb", "Sb", "Sc", "Sc", "Sc", "Sc", "Sb", "Sb", "Sb", "Sb"], "cartesian_positions_angstrom": [[6.052, 2.107, -15.887], [1.986, 2.107, -15.83], [5.97, 6.118, -15.769], [2.068, 6.118, -15.766], [0.007, 0.065, -15.818], [4.023, 4.054, -15.81], [0.007, 4.14, -15.726], [4.023, 0.169, -15.709], [0.008, 0.082, -13.077], [6.181, 2.078, -12.979], [1.845, 2.079, -12.945], [0.006, 4.091, -12.959], [6.178, 6.114, -12.898], [1.856, 6.113, -12.896], [4.019, 0.031, -12.838], [4.017, 4.176, -12.659], [4.017, 1.902, -11.144], [0.003, 0.011, -10.428], [1.592, 5.867, -10.057], [6.424, 5.866, -10.067], [1.673, 2.093, -9.982], [6.348, 2.09, -9.989], [6.042, 7.978, -8.533], [1.981, 7.981, -8.528], [6.028, 4.018, -8.538], [1.993, 4.019, -8.532], [4.012, 4.014, -7.126], [4.013, 8.013, -7.117], [8.017, 4.004, -7.076], [-0.001, 0.002, -7.036], [4.011, 6.01, -5.695], [4.011, 2.007, -5.705], [8.019, 6.003, -5.664], [8.019, 2.011, -5.658], [6.015, 2.005, -4.253], [6.015, 6.015, -4.253], [2.005, 2.005, -4.253], [2.005, 6.015, -4.253], [6.015, 4.01, -2.835], [6.015, 0.0, -2.835], [2.005, 4.01, -2.835], [2.005, 0.0, -2.835], [0.0, 0.0, -1.418], [0.0, 4.01, -1.418], [4.01, 0.0, -1.418], [4.01, 4.01, -1.418], [0.0, 2.005, 0.0], [0.0, 6.015, 0.0], [4.01, 2.005, 0.0], [4.01, 6.015, 0.0], [2.005, 6.015, 1.418], [2.005, 2.005, 1.418], [6.015, 6.015, 1.418], [6.015, 2.005, 1.418], [2.005, 0.0, 2.835], [2.005, 4.01, 2.835], [6.015, 0.0, 2.835], [6.015, 4.01, 2.835], [4.01, 4.01, 4.253], [4.01, 0.0, 4.253], [8.019, 4.01, 4.253], [8.019, 0.0, 4.253], [4.017, 6.021, 5.701], [4.018, 1.997, 5.701], [8.01, 6.021, 5.701], [8.011, 1.997, 5.701], [2.004, 1.992, 7.071], [2.003, 6.03, 7.071], [6.014, 1.938, 7.11], [6.013, 6.084, 7.109], [6.018, 4.011, 8.452], [2.009, 4.01, 8.509], [2.006, 8.02, 8.522], [6.015, 8.02, 8.658], [7.989, 4.014, 9.869], [4.051, 4.011, 9.871], [3.878, 0.002, 10.025], [0.137, 0.004, 10.026], [0.011, 2.071, 11.541], [0.01, 5.954, 11.543], [4.002, 5.952, 11.542], [4.003, 2.07, 11.544], [6.015, 8.017, 11.788], [6.019, 4.009, 11.907], [2.009, 4.009, 11.916], [2.009, 8.022, 14.318], [0.03, 1.989, 14.466], [0.03, 6.035, 14.482], [3.989, 1.99, 14.48], [3.987, 6.033, 14.464], [6.018, 8.021, 14.576], [2.007, 4.011, 14.674], [6.019, 4.012, 14.672], [2.008, 4.011, 17.604], [2.011, 8.018, 17.396], [6.022, 4.01, 17.599], [6.02, 8.019, 17.54], [0.005, 6.018, 17.511], [0.005, 2.004, 17.485], [4.015, 6.014, 17.473], [4.013, 2.007, 17.504]]}, "structure_relaxed_in_r2scan": {"lattice_angstrom": [[8.019, 0.0, 0.0], [0.0, 8.019, 0.0], [4.009, -2.101, 36.303]], "species": ["Sb", "Sb", "Sb", "Sb", "Sc", "Sc", "Sc", "Sc", "As", "Sc", "Sc", "As", "Sc", "Sc", "As", "Sb", "As", "Sc", "Ga", "Ga", "Ga", "Ga", "As", "As", "As", "As", "Ga", "Ga", "Ga", "Ga", "As", "As", "As", "As", "Ga", "Ga", "Ga", "Ga", "As", "As", "As", "As", "Ga", "Ga", "Ga", "Ga", "As", "As", "As", "As", "Ga", "Ga", "Ga", "Ga", "As", "As", "As", "As", "Ga", "Ga", "Ga", "Ga", "As", "As", "As", "As", "Ga", "Ga", "Ga", "Ga", "As", "As", "As", "As", "Ga", "Ga", "Ga", "Ga", "As", "As", "As", "As", "Sc", "Sc", "Sc", "Sb", "Sc", "Sc", "Sc", "Sc", "Sb", "Sb", "Sb", "Sc", "Sc", "Sc", "Sc", "Sb", "Sb", "Sb", "Sb"], "cartesian_positions_angstrom": [[6.045, 2.101, -15.898], [1.987, 2.102, -15.85], [5.983, 6.115, -15.768], [2.05, 6.114, -15.761], [0.006, 0.08, -15.8], [4.019, 4.064, -15.76], [0.005, 4.126, -15.711], [4.017, 0.148, -15.711], [0.002, 0.088, -13.053], [6.159, 2.078, -12.983], [1.862, 2.08, -12.96], [0.001, 4.079, -12.927], [6.176, 6.111, -12.885], [1.849, 6.11, -12.878], [4.015, 0.052, -12.811], [4.014, 4.172, -12.696], [4.016, 1.888, -11.101], [0.001, 0.021, -10.413], [1.592, 5.86, -10.074], [6.431, 5.859, -10.078], [1.661, 2.118, -10.013], [6.367, 2.122, -10.021], [6.046, 7.987, -8.516], [1.974, 7.987, -8.512], [6.031, 4.023, -8.521], [1.99, 4.023, -8.519], [4.011, 4.015, -7.128], [4.012, 8.015, -7.13], [8.019, 4.003, -7.087], [-0.001, 0.009, -7.044], [4.01, 6.014, -5.683], [4.01, 2.006, -5.69], [8.02, 6.005, -5.657], [8.019, 2.015, -5.636], [6.015, 2.005, -4.253], [6.015, 6.015, -4.253], [2.005, 2.005, -4.253], [2.005, 6.015, -4.253], [6.015, 4.01, -2.835], [6.015, 0.0, -2.835], [2.005, 4.01, -2.835], [2.005, 0.0, -2.835], [0.0, 0.0, -1.418], [0.0, 4.01, -1.418], [4.01, 0.0, -1.418], [4.01, 4.01, -1.418], [0.0, 2.005, 0.0], [0.0, 6.015, 0.0], [4.01, 2.005, 0.0], [4.01, 6.015, 0.0], [2.005, 6.015, 1.418], [2.005, 2.005, 1.418], [6.015, 6.015, 1.418], [6.015, 2.005, 1.418], [2.005, 0.0, 2.835], [2.005, 4.01, 2.835], [6.015, 0.0, 2.835], [6.015, 4.01, 2.835], [4.01, 4.01, 4.253], [4.01, 0.0, 4.253], [8.019, 4.01, 4.253], [8.019, 0.0, 4.253], [4.017, 6.021, 5.681], [4.017, 1.999, 5.682], [8.014, 6.02, 5.682], [8.014, 1.999, 5.682], [2.006, 1.998, 7.081], [2.006, 6.024, 7.08], [6.015, 1.938, 7.111], [6.015, 6.083, 7.11], [6.017, 4.011, 8.427], [2.009, 4.011, 8.502], [2.006, 8.02, 8.514], [6.016, 8.02, 8.61], [7.981, 4.011, 9.857], [4.056, 4.011, 9.861], [3.885, 0.002, 10.022], [0.13, 0.003, 10.023], [0.01, 2.096, 11.569], [0.009, 5.927, 11.569], [4.005, 5.927, 11.564], [4.005, 2.097, 11.565], [6.02, 8.02, 11.745], [6.022, 4.011, 11.968], [2.0, 4.012, 11.946], [2.012, 8.022, 14.356], [0.018, 1.982, 14.484], [0.017, 6.043, 14.489], [3.997, 1.996, 14.49], [3.999, 6.028, 14.478], [6.013, 8.023, 14.579], [2.004, 4.012, 14.706], [6.022, 4.011, 14.718], [2.01, 4.01, 17.606], [2.008, 8.021, 17.428], [6.018, 4.011, 17.622], [6.021, 8.019, 17.528], [0.006, 6.015, 17.52], [0.006, 2.007, 17.513], [4.013, 6.016, 17.488], [4.014, 2.004, 17.518]]}}, {"contact_face": "(100)", "contact_strains_percent": [-3.6, -3.6], "area_angstrom2": 80.4, "formula": "As43Ga40Sb20Sc27", "electron_barrier_eV": 0.82, "hole_barrier_eV": 0.41, "interface_energy_J_per_m2": 0.13, "rough_electron_barriers_at_the_semiconductors_upper_and_lower_faces_from_the_field_in_its_middle_eV": [1.11, 0.53], "k_mesh": [4, 4, 1], "largest_force_eV_per_angstrom": 0.038, "relaxation_settled": true, "thickest_mixed_layer_angstrom": 3.2, "contact_atoms": 47, "contact_atoms_over_3.6_angstrom_from_the_semiconductors": 26, "structure_from_the_learned_potential": {"lattice_angstrom": [[4.01, 8.019, 0.0], [-8.019, 4.01, 0.0], [5.522, 2.116, 37.89]], "species": ["Sb", "Sb", "Sb", "Sb", "Sb", "Sc", "Sc", "Sc", "Sc", "Sc", "Sc", "Sc", "As", "Sc", "Sc", "Sc", "As", "As", "Sb", "Sb", "Ga", "Ga", "Ga", "Ga", "Ga", "As", "As", "As", "As", "As", "Ga", "Ga", "Ga", "Ga", "Ga", "As", "As", "As", "As", "As", "Ga", "Ga", "Ga", "Ga", "Ga", "As", "As", "As", "As", "As", "Ga", "Ga", "Ga", "Ga", "Ga", "As", "As", "As", "As", "As", "Ga", "Ga", "Ga", "Ga", "Ga", "As", "As", "As", "As", "As", "Ga", "Ga", "Ga", "Ga", "Ga", "As", "As", "As", "As", "As", "Ga", "Ga", "Ga", "Ga", "Ga", "As", "As", "As", "As", "As", "Ga", "Ga", "Ga", "Ga", "Sc", "As", "As", "Sc", "Ga", "As", "As", "Sb", "Sc", "Sc", "Sc", "Sb", "As", "Sc", "Sc", "Sb", "Sc", "Sc", "Sc", "Sb", "Sc", "Sb", "Sb", "Sb", "Sc", "Sb", "Sc", "Sb", "Sc", "Sb", "Sc", "Sb", "Sc", "Sb", "Sc", "Sb"], "cartesian_positions_angstrom": [[-0.298, 9.26, -15.29], [-3.494, 6.884, -15.239], [2.116, 6.07, -15.225], [-6.741, 4.457, -15.189], [-1.083, 3.676, -15.178], [-6.298, 7.252, -15.161], [-3.914, 4.066, -15.134], [-0.701, 6.465, -15.038], [-1.516, 0.884, -15.095], [-3.076, 9.674, -15.007], [-0.25, 9.427, -12.447], [2.282, 6.184, -12.407], [-3.957, 4.085, -12.395], [-3.564, 6.807, -12.377], [-6.672, 4.354, -12.291], [-1.322, 3.619, -12.29], [-1.488, 0.911, -12.171], [-3.027, 9.651, -12.091], [1.599, 3.262, -12.107], [-0.668, 6.502, -11.893], [-2.74, 1.734, -9.956], [-1.476, 9.88, -9.899], [-5.186, 6.2, -9.885], [-2.509, 6.105, -9.78], [2.042, 5.972, -9.805], [-5.984, 4.042, -8.77], [-2.007, 3.914, -8.743], [-2.011, 8.033, -8.374], [1.944, 7.988, -8.41], [-5.964, 7.994, -8.39], [-4.002, 3.994, -7.218], [-7.966, 4.058, -7.174], [-0.048, 3.947, -7.144], [-0.01, 7.985, -6.965], [-4.009, 8.074, -6.957], [-4.017, 2.041, -5.681], [-4.001, 5.974, -5.695], [-3.993, 10.108, -5.661], [0.001, 1.99, -5.688], [-0.017, 5.94, -5.666], [2.005, 6.015, -4.253], [-2.005, 2.005, -4.253], [-2.005, 6.015, -4.253], [-2.005, 10.024, -4.253], [-6.015, 6.015, -4.253], [2.005, 8.019, -2.835], [-2.005, 4.01, -2.835], [-2.005, 8.019, -2.835], [-6.015, 4.01, -2.835], [2.005, 4.01, -2.835], [-4.01, 8.019, -1.418], [4.01, 8.019, -1.418], [0.0, 4.01, -1.418], [0.0, 8.019, -1.418], [-4.01, 4.01, -1.418], [-4.01, 10.024, 0.0], [0.0, 2.005, 0.0], [0.0, 6.015, 0.0], [-4.01, 2.005, 0.0], [-4.01, 6.015, 0.0], [-2.005, 6.015, 1.418], [-2.005, 10.024, 1.418], [-6.015, 6.015, 1.418], [2.005, 6.015, 1.418], [-2.005, 2.005, 1.418], [-2.005, 8.019, 2.835], [-6.015, 4.01, 2.835], [2.005, 4.01, 2.835], [2.005, 8.019, 2.835], [-2.005, 4.01, 2.835], [0.0, 4.01, 4.253], [0.0, 8.019, 4.253], [-4.01, 4.01, 4.253], [-4.01, 8.019, 4.253], [0.0, 0.0, 4.253], [0.054, 5.988, 5.692], [-4.014, 1.992, 5.66], [-4.008, 6.024, 5.655], [-4.031, 10.035, 5.663], [-0.023, 2.022, 5.678], [-2.023, 9.985, 7.048], [-1.977, 6.019, 7.058], [-6.024, 6.126, 7.075], [-2.035, 1.94, 7.116], [2.048, 5.97, 7.194], [-6.061, 4.065, 8.37], [-2.097, 8.007, 8.445], [-2.16, 3.975, 8.487], [1.994, 7.988, 8.613], [-5.744, 8.004, 8.686], [0.076, 4.05, 9.663], [-0.109, 8.192, 9.886], [-7.945, 4.051, 9.918], [-4.403, 4.587, 10.044], [-3.53, 7.397, 10.629], [-0.882, 6.145, 11.089], [-3.306, 10.023, 11.139], [-2.116, 3.775, 11.248], [-0.789, 10.164, 11.321], [-0.011, 2.093, 11.347], [-3.974, 6.926, 13.582], [1.661, 6.153, 13.638], [1.317, 3.254, 13.65], [-1.196, 6.674, 13.72], [-3.493, 9.624, 13.748], [-7.215, 4.467, 13.884], [-0.72, 9.396, 13.838], [1.978, 8.988, 13.817], [-4.436, 4.158, 13.892], [-1.592, 3.818, 14.035], [-3.998, 7.002, 16.585], [1.614, 6.174, 16.677], [-0.793, 9.398, 16.666], [1.218, 3.375, 16.68], [-7.211, 4.583, 16.85], [-1.198, 6.597, 16.726], [-3.594, 9.786, 16.738], [2.009, 8.985, 16.754], [-1.593, 3.782, 16.911], [-4.401, 4.195, 16.788], [-1.198, 6.592, 19.698], [-0.792, 9.396, 19.729], [-3.6, 9.782, 19.706], [-7.206, 4.574, 19.828], [2.014, 8.986, 19.689], [-1.583, 3.78, 19.854], [-4.394, 4.186, 19.707], [-3.997, 6.988, 19.721], [1.228, 3.375, 19.644], [1.611, 6.184, 19.73]]}, "structure_relaxed_in_r2scan": {"lattice_angstrom": [[4.01, 8.019, 0.0], [-8.019, 4.01, 0.0], [5.526, 2.128, 37.859]], "species": ["Sb", "Sb", "Sb", "Sb", "Sb", "Sc", "Sc", "Sc", "Sc", "Sc", "Sc", "Sc", "As", "Sc", "Sc", "Sc", "As", "As", "Sb", "Sb", "Ga", "Ga", "Ga", "Ga", "Ga", "As", "As", "As", "As", "As", "Ga", "Ga", "Ga", "Ga", "Ga", "As", "As", "As", "As", "As", "Ga", "Ga", "Ga", "Ga", "Ga", "As", "As", "As", "As", "As", "Ga", "Ga", "Ga", "Ga", "Ga", "As", "As", "As", "As", "As", "Ga", "Ga", "Ga", "Ga", "Ga", "As", "As", "As", "As", "As", "Ga", "Ga", "Ga", "Ga", "Ga", "As", "As", "As", "As", "As", "Ga", "Ga", "Ga", "Ga", "Ga", "As", "As", "As", "As", "As", "Ga", "Ga", "Ga", "Ga", "Sc", "As", "As", "Sc", "Ga", "As", "As", "Sb", "Sc", "Sc", "Sc", "Sb", "As", "Sc", "Sc", "Sb", "Sc", "Sc", "Sc", "Sb", "Sc", "Sb", "Sb", "Sb", "Sc", "Sb", "Sc", "Sb", "Sc", "Sb", "Sc", "Sb", "Sc", "Sb", "Sc", "Sb"], "cartesian_positions_angstrom": [[-0.304, 9.263, -15.286], [-3.494, 6.882, -15.238], [2.113, 6.07, -15.223], [-6.732, 4.467, -15.168], [-1.09, 3.666, -15.154], [-6.304, 7.259, -15.162], [-3.915, 4.066, -15.145], [-0.699, 6.462, -15.061], [-1.514, 0.874, -15.093], [-3.081, 9.686, -15.006], [-0.25, 9.426, -12.449], [2.278, 6.17, -12.406], [-3.965, 4.084, -12.394], [-3.563, 6.81, -12.396], [-6.688, 4.353, -12.27], [-1.315, 3.618, -12.27], [-1.5, 0.909, -12.179], [-3.03, 9.65, -12.108], [1.615, 3.254, -12.104], [-0.68, 6.502, -11.915], [-2.755, 1.742, -9.951], [-1.484, 9.903, -9.896], [-5.166, 6.215, -9.871], [-2.503, 6.087, -9.782], [2.057, 5.976, -9.798], [-5.987, 4.065, -8.761], [-2.006, 3.894, -8.73], [-2.013, 8.036, -8.377], [1.942, 7.99, -8.405], [-5.958, 8.008, -8.373], [-4.005, 3.989, -7.198], [-7.972, 4.068, -7.172], [-0.047, 3.945, -7.142], [-0.014, 7.979, -6.966], [-4.0, 8.082, -6.948], [-4.019, 2.032, -5.674], [-3.998, 5.98, -5.69], [-3.993, 10.117, -5.657], [-0.0, 1.995, -5.682], [-0.016, 5.938, -5.666], [2.005, 6.015, -4.253], [-2.005, 2.005, -4.253], [-2.005, 6.015, -4.253], [-2.005, 10.024, -4.253], [-6.015, 6.015, -4.253], [2.005, 8.019, -2.835], [-2.005, 4.01, -2.835], [-2.005, 8.019, -2.835], [-6.015, 4.01, -2.835], [2.005, 4.01, -2.835], [-4.01, 8.019, -1.418], [4.01, 8.019, -1.418], [0.0, 4.01, -1.418], [0.0, 8.019, -1.418], [-4.01, 4.01, -1.418], [-4.01, 10.024, 0.0], [0.0, 2.005, 0.0], [0.0, 6.015, 0.0], [-4.01, 2.005, 0.0], [-4.01, 6.015, 0.0], [-2.005, 6.015, 1.418], [-2.005, 10.024, 1.418], [-6.015, 6.015, 1.418], [2.005, 6.015, 1.418], [-2.005, 2.005, 1.418], [-2.005, 8.019, 2.835], [-6.015, 4.01, 2.835], [2.005, 4.01, 2.835], [2.005, 8.019, 2.835], [-2.005, 4.01, 2.835], [0.0, 4.01, 4.253], [0.0, 8.019, 4.253], [-4.01, 4.01, 4.253], [-4.01, 8.019, 4.253], [0.0, 0.0, 4.253], [0.046, 5.989, 5.694], [-4.008, 1.994, 5.662], [-4.012, 6.022, 5.654], [-4.033, 10.032, 5.657], [-0.02, 2.018, 5.673], [-2.024, 10.005, 7.048], [-1.991, 6.015, 7.064], [-6.025, 6.121, 7.078], [-2.023, 1.938, 7.119], [2.049, 5.962, 7.18], [-6.071, 4.067, 8.376], [-2.087, 8.019, 8.432], [-2.15, 3.971, 8.482], [1.99, 7.975, 8.596], [-5.75, 8.0, 8.688], [0.079, 4.086, 9.673], [-0.102, 8.193, 9.89], [-7.96, 4.051, 9.914], [-4.409, 4.644, 10.049], [-3.542, 7.416, 10.612], [-0.878, 6.131, 11.069], [-3.282, 10.038, 11.13], [-2.114, 3.797, 11.256], [-0.765, 10.182, 11.298], [-0.037, 2.079, 11.368], [-3.975, 6.916, 13.584], [1.653, 6.134, 13.651], [1.304, 3.243, 13.663], [-1.198, 6.658, 13.721], [-3.502, 9.626, 13.744], [-7.219, 4.459, 13.886], [-0.73, 9.401, 13.832], [1.968, 9.002, 13.775], [-4.412, 4.155, 13.859], [-1.578, 3.81, 14.042], [-3.994, 7.0, 16.548], [1.616, 6.179, 16.654], [-0.791, 9.399, 16.636], [1.215, 3.373, 16.672], [-7.211, 4.58, 16.834], [-1.193, 6.599, 16.726], [-3.595, 9.786, 16.744], [2.018, 8.99, 16.728], [-1.594, 3.789, 16.914], [-4.402, 4.195, 16.764], [-1.196, 6.592, 19.694], [-0.791, 9.396, 19.708], [-3.601, 9.786, 19.7], [-7.205, 4.576, 19.797], [2.01, 8.987, 19.672], [-1.59, 3.782, 19.838], [-4.397, 4.188, 19.683], [-3.996, 6.99, 19.702], [1.228, 3.377, 19.634], [1.613, 6.181, 19.704]]}}, {"contact_face": "(110)", "contact_strains_percent": [2.2, -3.6], "area_angstrom2": 96.5, "formula": "As51Ga47Sb21Sc29", "electron_barrier_eV": 0.76, "hole_barrier_eV": 0.46, "interface_energy_J_per_m2": 0.54, "rough_electron_barriers_at_the_semiconductors_upper_and_lower_faces_from_the_field_in_its_middle_eV": [1.27, 0.25], "k_mesh": [4, 2, 1], "largest_force_eV_per_angstrom": 0.083, "relaxation_settled": true, "thickest_mixed_layer_angstrom": 1.7, "contact_atoms": 50, "contact_atoms_over_3.6_angstrom_from_the_semiconductors": 28, "structure_from_the_learned_potential": {"lattice_angstrom": [[8.019, 0.0, 0.0], [0.0, 12.029, 0.0], [1.957, -5.263, 36.637]], "species": ["Sb", "Sb", "Sc", "Sb", "Sb", "Sc", "Sc", "Sc", "Sc", "As", "As", "Sc", "As", "Sb", "Sc", "Sc", "Ga", "Ga", "Ga", "Sc", "Ga", "Ga", "As", "As", "As", "As", "As", "As", "Ga", "Ga", "Ga", "Ga", "Ga", "Ga", "As", "As", "As", "As", "As", "As", "Ga", "Ga", "Ga", "Ga", "Ga", "Ga", "As", "As", "As", "As", "As", "As", "Ga", "Ga", "Ga", "Ga", "Ga", "Ga", "As", "As", "As", "As", "As", "As", "Ga", "Ga", "Ga", "Ga", "Ga", "Ga", "As", "As", "As", "As", "As", "As", "Ga", "Ga", "Ga", "Ga", "Ga", "Ga", "As", "As", "As", "As", "As", "As", "Ga", "Ga", "Ga", "Ga", "Ga", "Ga", "As", "As", "As", "As", "As", "As", "Ga", "Ga", "Ga", "Ga", "Ga", "Ga", "As", "As", "As", "As", "Sc", "Sc", "Sc", "Sc", "As", "As", "Sc", "Sc", "Sc", "Sc", "Sb", "Sb", "Sb", "Sb", "Sc", "Sc", "Sc", "Sc", "Sb", "Sb", "Sb", "Sb", "Sc", "Sc", "Sc", "Sc", "Sb", "Sb", "Sb", "Sb", "Sc", "Sc", "Sc", "Sc", "Sb", "Sb", "Sb", "Sb"], "cartesian_positions_angstrom": [[2.133, 1.918, -13.822], [5.93, 1.966, -13.8], [6.101, 5.012, -13.814], [6.02, 7.99, -13.59], [2.089, 7.964, -13.631], [1.98, 4.96, -13.818], [6.065, 10.948, -13.637], [2.029, 10.929, -13.634], [0.025, 2.086, -11.99], [0.118, 5.045, -11.806], [0.017, 10.925, -11.594], [4.022, 1.811, -11.64], [4.046, 10.945, -11.554], [3.962, 4.927, -11.663], [0.094, 8.058, -11.655], [4.017, 8.081, -11.508], [2.003, 10.454, -10.113], [6.065, 10.415, -10.071], [1.905, 5.659, -10.095], [6.204, 5.582, -10.173], [1.57, 2.032, -9.818], [6.52, 2.052, -9.787], [6.031, 8.065, -9.064], [1.996, 8.052, -9.048], [6.029, 0.101, -8.386], [1.958, 3.964, -8.356], [1.998, 0.093, -8.37], [6.034, 3.926, -8.267], [8.004, 8.034, -7.322], [4.034, 8.029, -7.333], [4.016, 0.005, -7.017], [-0.004, 11.993, -6.995], [3.986, 3.99, -6.998], [0.0, 4.011, -6.923], [3.998, 1.994, -5.616], [4.008, 6.079, -5.744], [4.011, 9.961, -5.743], [8.03, 1.975, -5.606], [8.022, 6.105, -5.712], [8.021, 9.94, -5.718], [6.015, 10.024, -4.253], [6.015, 2.005, -4.253], [6.015, 6.015, -4.253], [2.005, 10.024, -4.253], [2.005, 2.005, -4.253], [2.005, 6.015, -4.253], [6.015, 0.0, -2.835], [6.015, 4.01, -2.835], [6.015, 8.019, -2.835], [2.005, 12.029, -2.835], [2.005, 4.01, -2.835], [2.005, 8.019, -2.835], [0.0, 8.019, -1.418], [0.0, 0.0, -1.418], [0.0, 4.01, -1.418], [4.01, 8.019, -1.418], [4.01, 0.0, -1.418], [4.01, 4.01, -1.418], [0.0, 10.024, 0.0], [0.0, 2.005, 0.0], [0.0, 6.015, 0.0], [4.01, 10.024, 0.0], [4.01, 2.005, 0.0], [4.01, 6.015, 0.0], [2.005, 6.015, 1.418], [2.005, 10.024, 1.418], [2.005, 2.005, 1.418], [6.015, 6.015, 1.418], [6.015, 10.024, 1.418], [6.015, 2.005, 1.418], [2.005, 8.019, 2.835], [2.005, 12.029, 2.835], [2.005, 4.01, 2.835], [6.015, 8.019, 2.835], [6.015, 12.029, 2.835], [6.015, 4.01, 2.835], [4.01, 4.01, 4.253], [4.01, 8.019, 4.253], [4.01, 0.0, 4.253], [8.019, 4.01, 4.253], [8.019, 8.019, 4.253], [8.019, 0.0, 4.253], [4.008, 6.03, 5.657], [4.008, 10.013, 5.675], [4.008, 2.006, 5.668], [8.017, 5.999, 5.643], [8.017, 10.028, 5.651], [8.019, 2.013, 5.706], [6.029, 10.052, 7.086], [1.986, 10.051, 7.086], [6.027, 5.93, 7.072], [1.986, 5.928, 7.071], [5.981, 2.079, 7.143], [2.036, 2.078, 7.143], [1.889, 7.989, 8.45], [6.121, 7.991, 8.455], [6.002, -0.001, 8.519], [2.012, -0.0, 8.519], [5.754, 4.074, 8.623], [2.256, 4.074, 8.625], [8.014, 3.725, 9.266], [4.003, 7.917, 9.62], [-0.003, 0.022, 9.924], [4.006, 11.836, 9.947], [-0.003, 7.913, 10.158], [4.001, 5.91, 11.055], [8.005, 2.161, 11.075], [3.994, 9.737, 11.256], [8.004, 10.528, 11.847], [3.996, 1.199, 11.987], [2.06, 3.034, 12.445], [5.932, 3.039, 12.44], [6.142, 8.534, 12.328], [1.852, 8.535, 12.339], [2.005, 5.746, 12.528], [5.993, 5.748, 12.53], [3.998, 5.833, 14.455], [8.012, 5.622, 14.417], [3.992, -0.136, 14.334], [8.014, 11.542, 14.338], [8.003, 2.6, 14.495], [4.003, 8.831, 14.425], [4.0, 2.889, 14.664], [7.996, 8.562, 14.571], [1.967, 2.757, 16.646], [2.035, 8.709, 16.543], [6.032, 2.758, 16.658], [5.959, 8.712, 16.576], [6.003, 11.75, 16.412], [6.014, 5.737, 16.618], [1.99, 11.75, 16.424], [1.978, 5.735, 16.624], [7.993, 11.742, 18.578], [8.002, 5.732, 18.737], [4.016, 11.748, 18.581], [4.004, 5.725, 18.73], [3.961, 8.747, 18.677], [3.989, 2.712, 18.766], [8.033, 8.748, 18.643], [8.019, 2.715, 18.776], [6.01, 8.747, 20.661], [6.012, 2.732, 20.836], [1.975, 8.732, 20.784], [1.998, 2.74, 20.872], [1.991, 5.728, 20.881], [1.983, 11.76, 20.7], [5.999, 5.73, 20.894], [6.005, 11.76, 20.75]]}, "structure_relaxed_in_r2scan": {"lattice_angstrom": [[8.019, 0.0, 0.0], [0.0, 12.029, 0.0], [1.958, -5.256, 36.627]], "species": ["Sb", "Sb", "Sc", "Sb", "Sb", "Sc", "Sc", "Sc", "Sc", "As", "As", "Sc", "As", "Sb", "Sc", "Sc", "Ga", "Ga", "Ga", "Sc", "Ga", "Ga", "As", "As", "As", "As", "As", "As", "Ga", "Ga", "Ga", "Ga", "Ga", "Ga", "As", "As", "As", "As", "As", "As", "Ga", "Ga", "Ga", "Ga", "Ga", "Ga", "As", "As", "As", "As", "As", "As", "Ga", "Ga", "Ga", "Ga", "Ga", "Ga", "As", "As", "As", "As", "As", "As", "Ga", "Ga", "Ga", "Ga", "Ga", "Ga", "As", "As", "As", "As", "As", "As", "Ga", "Ga", "Ga", "Ga", "Ga", "Ga", "As", "As", "As", "As", "As", "As", "Ga", "Ga", "Ga", "Ga", "Ga", "Ga", "As", "As", "As", "As", "As", "As", "Ga", "Ga", "Ga", "Ga", "Ga", "Ga", "As", "As", "As", "As", "Sc", "Sc", "Sc", "Sc", "As", "As", "Sc", "Sc", "Sc", "Sc", "Sb", "Sb", "Sb", "Sb", "Sc", "Sc", "Sc", "Sc", "Sb", "Sb", "Sb", "Sb", "Sc", "Sc", "Sc", "Sc", "Sb", "Sb", "Sb", "Sb", "Sc", "Sc", "Sc", "Sc", "Sb", "Sb", "Sb", "Sb"], "cartesian_positions_angstrom": [[2.123, 1.92, -13.83], [5.949, 1.968, -13.824], [6.081, 5.02, -13.797], [6.046, 7.999, -13.632], [2.062, 7.972, -13.647], [2.007, 4.953, -13.803], [6.046, 10.961, -13.644], [2.04, 10.948, -13.646], [0.021, 2.08, -11.986], [0.123, 5.068, -11.819], [0.018, 10.946, -11.587], [4.044, 1.923, -11.655], [4.045, 10.959, -11.55], [3.967, 4.976, -11.643], [0.071, 8.09, -11.636], [4.042, 8.102, -11.585], [2.01, 10.406, -10.127], [6.058, 10.395, -10.079], [1.904, 5.709, -10.094], [6.226, 5.554, -10.145], [1.562, 2.013, -9.837], [6.512, 2.043, -9.811], [6.039, 8.049, -9.069], [1.974, 8.047, -9.002], [6.038, 0.092, -8.399], [1.959, 3.958, -8.381], [2.0, 0.073, -8.391], [6.03, 3.892, -8.242], [7.999, 8.04, -7.316], [4.038, 8.033, -7.339], [4.02, -0.008, -7.036], [0.004, 11.968, -7.004], [3.974, 4.0, -7.002], [0.012, 4.027, -6.924], [3.994, 1.99, -5.628], [4.009, 6.08, -5.734], [4.012, 9.966, -5.73], [8.034, 1.971, -5.62], [8.02, 6.11, -5.694], [8.018, 9.938, -5.692], [6.015, 10.024, -4.253], [6.015, 2.005, -4.253], [6.015, 6.015, -4.253], [2.005, 10.024, -4.253], [2.005, 2.005, -4.253], [2.005, 6.015, -4.253], [6.015, 0.0, -2.835], [6.015, 4.01, -2.835], [6.015, 8.019, -2.835], [2.005, 12.029, -2.835], [2.005, 4.01, -2.835], [2.005, 8.019, -2.835], [0.0, 8.019, -1.418], [0.0, 0.0, -1.418], [0.0, 4.01, -1.418], [4.01, 8.019, -1.418], [4.01, 0.0, -1.418], [4.01, 4.01, -1.418], [0.0, 10.024, 0.0], [0.0, 2.005, 0.0], [0.0, 6.015, 0.0], [4.01, 10.024, 0.0], [4.01, 2.005, 0.0], [4.01, 6.015, 0.0], [2.005, 6.015, 1.418], [2.005, 10.024, 1.418], [2.005, 2.005, 1.418], [6.015, 6.015, 1.418], [6.015, 10.024, 1.418], [6.015, 2.005, 1.418], [2.005, 8.019, 2.835], [2.005, 12.029, 2.835], [2.005, 4.01, 2.835], [6.015, 8.019, 2.835], [6.015, 12.029, 2.835], [6.015, 4.01, 2.835], [4.01, 4.01, 4.253], [4.01, 8.019, 4.253], [4.01, 0.0, 4.253], [8.019, 4.01, 4.253], [8.019, 8.019, 4.253], [8.019, 0.0, 4.253], [4.008, 6.031, 5.649], [4.008, 10.02, 5.672], [4.008, 2.006, 5.676], [8.017, 5.995, 5.644], [8.017, 10.03, 5.642], [8.018, 2.016, 5.704], [6.03, 10.052, 7.08], [1.984, 10.052, 7.078], [6.021, 5.925, 7.069], [1.994, 5.925, 7.068], [5.987, 2.08, 7.153], [2.029, 2.08, 7.152], [1.882, 7.995, 8.427], [6.127, 7.995, 8.432], [6.009, -0.001, 8.515], [2.002, -0.001, 8.514], [5.744, 4.074, 8.634], [2.271, 4.074, 8.634], [8.017, 3.742, 9.269], [4.003, 7.901, 9.603], [-0.004, 0.01, 9.943], [4.004, 11.851, 9.928], [-0.002, 7.886, 10.118], [3.998, 5.901, 11.03], [8.012, 2.163, 11.072], [3.996, 9.752, 11.22], [8.01, 10.572, 11.912], [4.0, 1.227, 11.928], [2.048, 3.034, 12.467], [5.952, 3.034, 12.462], [6.147, 8.532, 12.292], [1.849, 8.534, 12.306], [1.987, 5.741, 12.517], [6.01, 5.74, 12.517], [3.998, 5.827, 14.414], [8.008, 5.636, 14.448], [3.994, -0.117, 14.285], [8.007, 11.546, 14.402], [8.006, 2.594, 14.515], [4.007, 8.834, 14.43], [4.002, 2.867, 14.678], [7.996, 8.561, 14.56], [1.964, 2.741, 16.635], [2.025, 8.697, 16.535], [6.034, 2.744, 16.643], [5.966, 8.694, 16.569], [5.974, 11.737, 16.45], [6.007, 5.717, 16.611], [2.017, 11.738, 16.453], [1.988, 5.717, 16.61], [7.998, 11.732, 18.584], [8.007, 5.723, 18.717], [4.004, 11.739, 18.622], [3.998, 5.733, 18.711], [3.968, 8.737, 18.666], [3.996, 2.714, 18.745], [8.029, 8.738, 18.64], [8.014, 2.711, 18.77], [6.004, 8.728, 20.669], [6.0, 2.723, 20.815], [1.979, 8.727, 20.763], [2.003, 2.732, 20.826], [1.993, 5.724, 20.877], [1.978, 11.748, 20.726], [6.0, 5.714, 20.868], [6.017, 11.746, 20.749]]}}], "notes_on_the_results": {"notes": ["in cells 1 and 3 the two interfaces together are rich in the semiconductor's anions, as the search could choose among a face's endings and add atoms; a real contact with fewer to draw on could have another barrier", "at electron barriers under 0.23 eV the Fermi level is inside r²SCAN's own conduction band, whose electrons may hold the barrier up", "at hole barriers under 0.05 eV the Fermi level is inside r²SCAN's own valence band, whose holes may hold the barrier up", "in all of its cells the two crystals have mixed, so the interface isn't abrupt: the barrier there is that of the mixed layer found, and not of the contact's own crystal and face, and the interface energy includes the heat of that reaction, as far as this thin cell and short search let it go", "the search could add or remove atoms at the chemical potentials given, as if from a reservoir, and the interface energy includes what that gained; had the two crystals been their only source, with pure elements left over, the same cells would give 1.25 J/m², or less if those elements reacted in turn", "the calculated gap is 0.2 to 0.4 eV narrower than the measured one"]}, "run_times": ["structure search with the learned potential PET-MAD, 3 runs (101 to 148 atoms): 526 to 602 s each on 16 vCPUs (AMD EPYC).", "r²SCAN relaxation in our DFT code, 3 runs (101 to 148 atoms): 70 to 164 s each on 16 vCPUs (AMD EPYC).", "r²SCAN single point in our DFT code (101 atoms): 418 s on 16 vCPUs (AMD EPYC).", "r²SCAN single point in our DFT code, 2 runs (130 to 148 atoms): 89 to 198 s each on 60 vCPUs (Intel Xeon)."]}